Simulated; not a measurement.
{"formula": "Ga3AlN4", "space_group": "Pm", "property": "point defect", "of": {"defect": "N vacancy", "site": ["N", "1a", 0.879, 0, 0.6653]}, "method": {"name": "DD-RSH-CAM supercell at one k-point, with the atoms held where r²SCAN left them after a search in PBEsol, and corrected for its size", "program": "VASP 6.6.1, with our DFT code for the band gap and the permittivities, and pydefect 0.10.1 for the correction", "known_error": "Seven anion vacancies' levels were 0.2 eV from measured ones on average."}, "notes": ["The remaining notes are on the crystal's structure and ground state.", "The gap in r²SCAN is typically 20 to 30% too narrow, by our tests."], "caution": "Some of these results are doubtful; see the notes after them.", "values": {"host_band_gap_eV": 4.25, "stable_charges": [3, 1, 0, -1], "further_charges_may_be_stable": true, "transition_levels": [{"charges": "+3/+1", "above_valence_band_eV": 0.83, "below_conduction_band_eV": 3.43}, {"charges": "+1/0", "above_valence_band_eV": 3.81, "below_conduction_band_eV": 0.44}, {"charges": "0/-1", "above_valence_band_eV": 4.0, "below_conduction_band_eV": 0.25}]}, "structure": {"cell": {"a": 5.139, "b": 3.163, "c": 5.477, "beta": 90.04}, "sites": [["Ga", "1a", 0, 0, 0], ["Ga", "1a", 0.4994, 0, 0.6653], ["Ga", "1b", 0.0001, 0.5, 0.4964], ["Al", "1b", 0.4987, 0.5, 0.1642], ["N", "1a", 0.3819, 0, 0.0055], ["N", "1a", 0.879, 0, 0.6653], ["N", "1b", 0.3798, 0.5, 0.4909], ["N", "1b", 0.8675, 0.5, 0.1642]], "relaxed_in": "r²SCAN", "starting_structure": "a calculated one from the Materials Project"}, "ground_state": {"method": "r²SCAN", "program": "our DFT code", "energy_above_hull_meV_per_atom": 4, "magnetic_order": "none"}, "notes_on_the_results": {"notes": ["Charges from +3 to −3 were calculated, in a supercell of 64 atoms whose images lie 9.8 Å apart. There, at one mean-value k-point, away from Γ, VASP relaxed 21 defect structures with PBEsol, and then, with r²SCAN, the best at each charge that the defect held. A relaxation stops, often at its first step in the second functional, once it is predicted to gain under 4 meV more in the first or 8 meV in the second, and that gain is counted. One that runs out of steps may have up to 50 meV left. The size correction (after Kumagai and Oba) uses a static permittivity of 9.0 to 10.1 by axis. Of three sites it is on the one that is lowest at a charge of +3, by 0.21 and 0.83 eV in PBEsol. Its other charges were started only there, and on another site its levels may differ. Of the four sites that N has, only three were calculated.", "VASP then ran DD-RSH-CAM on six of the defect's structures and on the perfect cell, with the atoms held. Those are the states that were stable in r²SCAN or might become so, and the hybrid hasn't tested any other charge. The valence-band top is the perfect cell's highest level, moved by r²SCAN's step from its k-point to the true top, and the gap of 4.3 eV is DD-RSH-CAM's by our DFT code. DD-RSH-CAM's share of exact exchange falls from 100% at short range to 20% at long range, which is the inverse of the crystal's electronic permittivity, and is half way between at 0.3 Å.", "As the Fermi level rises through the gap, the defect's charge goes from +3 to +1, then 0, then −1. (+3/+1) lies 0.83 eV above the valence-band top and 3.43 eV below the conduction-band bottom. It takes more than one electron at once, but there the charge +2 lies 0.01 eV higher, so near that a negative U isn't shown. (+1/0) lies 3.81 eV above the valence-band top and 0.44 eV below the conduction-band bottom. (0/−1) lies 4.00 eV above the valence-band top and 0.25 eV below the conduction-band bottom.", "Counting from the valence-band top, the study from r²SCAN's energies, in HSE06's gap of 3.7 eV, has (+3/+1) at 0.36 eV; (+1/0) at 3.20 eV; (0/−1) at 3.45 eV. That puts (+3/+1) 3.36 eV, (+1/0) 0.51 eV and (0/−1) 0.27 eV below HSE06's conduction-band bottom.", "At a charge of +3, its 4 nearest Ga (at first 1.94 Å away) move about 0.4 Å outwards. At a charge of +1, its 4 nearest Ga (at first 1.94 Å away) move by under 0.05 Å on average. At a charge of 0, with one unpaired electron and 51% of the atoms' spin on three Ga and one N, its 4 nearest Ga (at first 1.94 Å away) move about 0.05 Å inwards. At a charge of −1, its 4 nearest Ga (at first 1.94 Å away) move about 0.15 Å inwards.", "The charge 0 is stable by only 0.09 eV, which is within this method's error, so it may not be stable at all.", "The remaining notes are on the crystal's structure and ground state.", "An estimate puts this formula's other structure higher. It rests on a stored DFT result in our DFT code's r²SCAN."]}, "run_times": {"this_property": ["Our DFT code, r²SCAN DFPT permittivity and Born charges with their ground state (8 atoms, 168 k-points, further k-points of its own for the field's response): 1.9 min on 4 vCPUs (AMD EPYC 7571).", "Our DFT code, RPA@r²SCAN dielectric matrix at one q-point with its ground state (8 atoms, 4 k-points, 799 empty bands, 150 eV screening cutoff): 26 s on 4 vCPUs (Intel Xeon).", "Our DFT code, DD-RSH-CAM single point (8 atoms, 108 k-points): 16 s on 16 vCPUs (AMD EPYC).", "Our DFT code, DD-RSH-CAM's screened stand-in single point with band energies (8 atoms, 108 k-points, bands at 1 k-point): 38 s on 16 vCPUs (AMD EPYC).", "Our DFT code, r²SCAN single point (8 atoms, 90 k-points): 5 s on 4 vCPUs (AMD EPYC 9R45).", "Our DFT code, HSE06 single point with band energies (8 atoms, 108 k-points, bands at 1 k-point): 26 s on 16 vCPUs (Intel Xeon).", "Our DFT code, r²SCAN single point with band energies (8 atoms, 216 k-points, bands at 4 k-points): 6 s on 4 vCPUs (AMD EPYC 9R45).", "Our DFT code, r²SCAN DFPT Γ-point phonons, permittivity and Born charges with their ground state (8 atoms, 168 k-points, further k-points of its own for the field's response): 50 s on 4 vCPUs (Intel Xeon Platinum 8488C).", "pydefect, finite-size charge corrections, 29 runs: 2 to 3 s each on 4 vCPUs (Intel Xeon), summing to 68 s.", "Its runs, timed or not, include those on the perfect crystal, and the semilocal search for the defect's structures."]}}